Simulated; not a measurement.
{"film": "amorphous In–Ga–Zn oxide (In:Ga:Zn = 1:1:4)", "defect": "one added H", "method": "Plane-wave PAW DFT in VASP 6.6.1, with the potentials In_d, Ga_d_GW, Zn, O and H, at 450 eV, in a periodic amorphous cell of about 72 metal atoms, made self-consistent at the one k-point (¼, ¼, ¼). Each run begins with a rough one in PBEsol, which in a charged cell gives a BRMIX warning, as it starts from neutral atoms. Every run is a single point at a structure that r²SCAN relaxed in our DFT code, in a cell that a learned potential had quenched. A defect's structure is a minimum from a search about one site. It needn't be the lowest there, nor its charge the stable one. The cell has one defect for about 100 O, and a uniform background cancels any charge. Its O are matched to the perfect film's by the least movement, which also names any vacant site, and a distance from the defect is from the nearest of that site and its H. r²SCAN and LAK are meta-GGAs, and HSE06 is a screened hybrid. A quadrupole coupling, as NMR sees it, is C_Q = eQV_zz/h, where V_zz is the largest principal value in size of the electric field gradient at the nucleus, with the atoms at rest and no spin. η is that tensor's asymmetry, from 0 to 1, and near 1 the sign of C_Q means little. Q is 2.85783 for ²H, −25.58 for ¹⁷O, 772 for ¹¹⁵In, 107 for ⁷¹Ga and 122 for ⁶⁷Zn, in mb (Pyykkö, Mol. Phys. 116, 1328, 2018), the last good to 8%. The cores are frozen, so their polarisation is left out. The atoms described are any H, any hydroxyl's O, the nearest metal to any H on metal and, where electrons are trapped, the nearby metal or pair of metals whose spheres gain most s electrons in r²SCAN. Beside an H, those must also match the metals that hold the electrons in our DFT code. If that leaves no O or no metal, the most changed one is added, which is that within 4 Å whose 1s level the defect moves most, up or down. In, Ga and Zn count as bonded to O within 2.65, 2.35 and 2.5 Å, and to H within 2.45, 2.2 and 2.25, and H to O within 1.3.", "film's_making": "The film is modelled by 6 cubic, periodic and stoichiometric cells of 156 atoms, with no surface and no hydrogen of their own. A learned potential cooled each from a melt, at 10 K/ps from 1,900 to 700 K, at no pressure. 2 more of this film's cells were dropped for beginning to crystallise. r²SCAN relaxed the cells to zero pressure, though a cube keeps a shear stress of about 1 GPa, and aged them: it put a vacancy (neutral, and +2) or a proton at each O, or a hydride beside each metal atom, relaxed, undid that and relaxed again, and kept any form that was over 0.04 eV lower with no O–O or metal–metal bond. A wider search can still find lower ones. A sputtered or ALD film isn't made so, and its structure may differ.", "known_errors": "Against PySCF's r²SCAN with all electrons in 11 small molecules, the gradients at In, Ga and Zn were on average 10 to 12% too small with the usual potentials, and 2 to 4% with semicore ones, which free the next s and p shells. With either they were about 4% too small at O, and 3% too large at H. In four cells of amorphous InGaZnO₄, semicore potentials raised In's by 10%, Ga's by 9% and Zn's by 4%. No value here is corrected for that. In five defects' cells with the usual potentials, a cutoff of 600 eV or four k-points moved an element's in r²SCAN by under 1% on average. No larger cell was tried, and no second code has repeated a film.", "lab_check": "Against seven measured couplings of Zn, Ga and O in crystalline oxides and hydroxides, r²SCAN's median miss was 20%, which misses our bar of 15%, LAK's 20% and HSE06's 18%. r²SCAN's were 20 to 26% too small at three Ga, 43% at the one Zn, and up to 17% too large at three O. With semicore potentials, which we tried afterwards, its median miss was 18%. We found none at In or H, or in a film.", "series": "Quadrupole couplings: added H atoms in amorphous In–Ga–Zn oxide (In:Ga:Zn = 1:1:4)", "cell": {"name": "cell 6, site 118", "atoms_with_no_defect": "In12 Ga12 Zn48 O84", "side_Å": 12.51, "film's_density_g/cm³": 5.7}, "charge": "−1", "hydrogen_is": "H on metal", "atoms_within_4_Å_of_the_defect_or_described_below,_by_their_numbers_in_this_cell,_xyz_in_Å": "H 156: 0.00 0.00 0.00; Zn 46: 0.62 1.29 -0.80; Zn 28: -1.54 -0.63 -0.12; O 152: -1.41 -1.08 1.94; O 145: -1.24 -0.85 -2.33; O 115: 1.74 -1.79 -1.34; O 89: 2.27 1.83 0.13; Ga 14: 0.11 -2.07 -2.18; O 118: 1.07 0.91 -2.71; O 81: -0.53 2.87 -1.00; O 153: 1.14 0.65 2.82; O 85: -3.06 0.57 -0.22; Ga 16: 0.06 -0.81 3.02; O 101: -1.35 2.62 1.96; O 125: -2.73 -2.30 -0.06; Zn 53: -0.74 0.81 -3.43; In 0: 3.13 0.98 2.12; Ga 23: -0.83 3.79 0.56; O 146: 0.82 -2.49 3.02; In 9: -3.29 1.83 1.35", "about_this_form": ["This form came from a search for H on metal, which usually isn't the lowest at this charge: in r²SCAN a hydroxyl beside a metal–metal bond is often lower."], "nuclei": [{"nucleus": "²H of atom 156", "is": "an H on metal", "neighbours_(and_how_many_O_each_metal_has)": "Zn at 1.64 Å (3 O), Zn at 1.67 Å (4 O); nearest O at 2.63 and 2.77 Å", "C_Q_MHz": {"r²SCAN": 0.071, "LAK": 0.073, "HSE06": 0.073}, "η": {"r²SCAN": 0.35, "LAK": 0.34, "HSE06": 0.35}}, {"nucleus": "¹⁷O of atom 118", "is": "the most changed O within 4 Å", "neighbours_(and_how_many_O_each_metal_has)": "Zn at 1.96 Å (4 O), Zn at 1.99 Å (3 O), In at 2.11 Å (5 O), In at 2.46 Å (6 O)", "from_the_defect_Å": 3.05, "in_the_perfect_film": "Zn at 1.97 Å (4 O), Zn at 1.97 Å (5 O), In at 2.08 Å (5 O), In at 2.48 Å (6 O)", "moved_from_there_Å": 0.25, "in_the_perfect_film_in_r²SCAN": {"C_Q_MHz": 1.8, "η": 0.51}, "C_Q_MHz": {"r²SCAN": 1.82, "LAK": 1.7, "HSE06": 1.92}, "η": {"r²SCAN": 0.64, "LAK": 0.72, "HSE06": 0.59}}, {"nucleus": "⁶⁷Zn of atom 46", "is": "the nearest metal to an H on metal", "neighbours": "O at 1.96, 1.98 and 1.99 Å; H at 1.64 Å; nearest metal Zn at 2.97 Å", "from_the_defect_Å": 1.64, "in_the_perfect_film": "O at 1.97, 1.98, 1.99 and 2.09 Å; nearest metal Zn at 2.89 Å", "moved_from_there_Å": 0.24, "in_the_perfect_film_in_r²SCAN": {"C_Q_MHz": 14.9, "η": 0.83}, "C_Q_MHz": {"r²SCAN": -5.6, "LAK": -5.9, "HSE06": -6.1}, "η": {"r²SCAN": 0.69, "LAK": 0.71, "HSE06": 0.69}}], "other_atoms_within_4_Å": {"columns": "the atom (and its neighbours), its distance from the defect in Å, C_Q in MHz in the perfect film in r²SCAN, the same here in r²SCAN, LAK and HSE06, and η here in r²SCAN", "rows": ["Zn 28 (4 O and 1 H, was 4 O) 1.67 -17.3 -15.1 -15.6 -16.1 0.67", "O 152 (GaZn3, was GaZn2) 2.63 4.39 -2.59 -2.46 -2.73 0.80", "O 145 (InGaZn2, was GaZn3) 2.77 3.35 -3.24 -3.13 -3.34 0.73", "O 115 (InGaZn) 2.84 3.75 4.31 4.02 4.50 0.46", "O 89 (In2Zn2) 2.92 -2.45 -1.92 -1.84 -2.02 0.39", "Ga 14 (4 O) 3.01 15.1 -14.9 -14.9 -15.7 0.75", "O 81 (GaZn2) 3.09 4.74 4.48 4.13 4.70 0.20", "O 153 (InGaZn) 3.11 5.44 5.70 5.30 5.91 0.52", "O 85 (InGaZn) 3.12 5.06 5.20 4.76 5.45 0.76", "Ga 16 (4 O) 3.13 14.6 15.5 15.7 16.3 0.82", "O 101 (InGaZn2) 3.53 3.64 3.49 3.28 3.65 0.28", "O 125 (GaZn3) 3.57 -2.34 -1.63 -1.59 -1.72 0.97", "Zn 53 (4 O, was 5 O) 3.60 -18.1 22.7 23.2 23.1 0.57", "In 0 (6 O) 3.90 251 -227 -224 -240 0.98", "Ga 23 (4 O) 3.92 11.2 12.5 12.6 13.2 0.46", "O 146 (Ga2Zn) 4.00 5.77 5.60 5.17 5.82 0.03", "In 9 (4 O) 4.00 280 247 244 263 0.35"]}, "run_times": ["r²SCAN ground state, with core levels and field gradients, in VASP, 2 runs (156 to 157 atoms): 728 to 777 s each on 16 vCPUs (Intel Xeon).", "LAK ground state, with core levels and field gradients, in VASP (157 atoms): 670 s on 16 vCPUs (AMD EPYC).", "HSE06 ground state, with core levels and field gradients, in VASP (157 atoms): 2,249 s on 16 vCPUs (Intel Xeon)."]}